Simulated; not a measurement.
{"formula": "TlHP2O7", "space_group": "P2_1/c", "property": "band gap", "method": {"name": "HSE06, without phonons or spin–orbit coupling, but for the values that name the coupling", "program": "dft", "known_error": "In our tests on 150 semiconductors to which it gave 1 to 4 eV, HSE06 missed the measured gap by 0.3 eV on average, and was up to about 1 eV too narrow in ionic ones."}, "notes": ["HSE06's band edges were sought on its k-mesh, at points where the ground state's bands lie at or near their edges, and where its own levels pointed to a narrower gap. So a place that symmetry doesn't fix is usually taken from those bands, and is only rough.", "The change that spin–orbit coupling makes to the gap is from HSE06 made self-consistent with it.", "Coordinates of k are in the reciprocal axes of the conventional cell."], "structure": {"cell": {"a": 7.278, "b": 9.026, "c": 9.928, "beta": 119.35}, "sites": [["Tl", "4e", 0.0246, 0.2074, -0.0011], ["H", "4e", 0.444, 0.5558, 0.7892], ["P", "4e", 0.0606, 0.0067, 0.7358], ["P", "4e", 0.442, 0.6415, 0.2675], ["O", "4e", -0.0031, 0.5067, 0.3631], ["O", "4e", 0.0606, 0.1709, 0.7036], ["O", "4e", 0.0708, 0.0855, 0.4049], ["O", "4e", 0.2992, 0.5528, 0.3208], ["O", "4e", 0.3221, 0.7235, 0.6735], ["O", "4e", 0.3641, 0.1808, 0.0845], ["O", "4e", 0.4833, 0.5368, 0.1609]], "relaxed_in": "r²SCAN", "starting_structure": "a measured one from the Crystallography Open Database"}, "values": {"band_gap_eV": 3.79, "gap_type": "indirect, but nearly direct", "valence_top_at": "near k = (0.37, 0.17, 0.17)", "conduction_bottom_at": "Γ", "least_direct_gap_eV": 3.82, "least_direct_gap_at": "Γ", "band_gap_with_spin_orbit_eV": 3.8, "least_direct_gap_with_spin_orbit_eV": 3.82}, "ground_state": {"method": "r²SCAN", "program": "dft", "energy_above_hull_meV_per_atom": 0, "band_gap_eV": 2.68, "band_gap_with_spin_orbit_eV": 2.68, "magnetic_order": "none"}, "run_times": {"this_property": ["HSE06 single point with band energies (44 atoms, 20 k-points, bands at 7 k-points): 42 s on 32 vCPUs (AMD EPYC).", "HSE06 single point with band energies (44 atoms, 8 k-points, bands at 1 k-point): 27 s on 16 vCPUs (AMD EPYC).", "HSE06+SOC single point with band energies (44 atoms, 8 k-points, bands at 1 k-point): 97 s on 32 vCPUs (AMD EPYC).", "Together these used 81 vCPU-minutes."]}}